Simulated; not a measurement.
{"formula": "Pd8PTe2", "space_group": "C2/m", "property": "plasma frequency and Fermi velocity", "method": {"name": "r²SCAN", "program": "The DFT code and BoltzTraP2 26.3.1", "known_error": "In our tests on 28 metals, its plasma frequencies missed the measured ones by 13% in the median and were mostly too high, most of all in the magnets Fe and FeSn, at 1.7 and 2.6 times the measured."}, "notes": ["BoltzTraP2 interpolated the bands from 814 irreducible k-points. The sums over the Fermi surface are at 300 K, without spin–orbit coupling. The plasma frequency is Drude's, unscreened. All electrons are taken to have one mean free path λ, which isn't calculated. Correlations that make electrons heavier are left out."], "values": {"plasma_frequency_eV": 3.68, "rms_fermi_velocity_1e5_m_per_s": 4.39, "resistivity_times_mean_free_path_1e-16_ohm_m2": 16.8, "lowest_plasma_frequency_eV": 2.68, "highest_plasma_frequency_eV": 4.1, "resistivity_times_mean_free_path_along_best_axis_1e-16_ohm_m2": 13.9, "resistivity_times_mean_free_path_along_worst_axis_1e-16_ohm_m2": 28.4}, "structure": {"cell": {"a": 14.72, "b": 4.441, "c": 5.969, "beta": 111.26}, "sites": [["Pd", "4i", 0.1026, 0, 0.3996], ["Pd", "4i", 0.1417, 0, 0.9192], ["Pd", "4i", 0.3051, 0, 0.7499], ["Pd", "4i", 0.4861, 0, 0.2134], ["P", "2a", 0, 0, 0], ["Te", "4i", 0.323, 0, 0.3172]], "relaxed_in": "r²SCAN", "starting_structure": "a calculated one from the Alexandria database"}, "ground_state": {"method": "r²SCAN", "program": "dft", "energy_above_hull_meV_per_atom": 69, "magnetic_order": "none"}, "notes_on_the_results": {"notes": ["The plasma frequency is 4.10 eV at 11° from c, 4.07 along b and 2.68 at 11° from the normal to the bc plane, with a root mean square of 3.68. On their own k-mesh, these sums have 0.44 states per eV and atom at the Fermi level.", "The resistivity times λ is 13.9 × 10⁻¹⁶ Ω m² along b, 14.1 at 12° from c and 28.4 at 12° from the normal to the bc plane, with a harmonic mean of 16.8."]}, "run_times": {"this_property": ["r²SCAN single point with band energies, 5 runs (11 atoms, 243 k-points): from 13 s (bands at 304 k-points) to 28 s (bands at 814 k-points) on 16 vCPUs (AMD EPYC), summing to 1.8 min.", "BoltzTraP2, band interpolation and Boltzmann transport, 3 runs (11 atoms, 7 bands): from 4 s (304 irreducible k-points) to 5 s (814 irreducible k-points) on 4 vCPUs (Intel Xeon), summing to 14 s.", "Together these used 30 vCPU-minutes."]}}